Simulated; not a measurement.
{"formula": "KPtPaSe3", "space_group": "Cmcm", "property": "orbital make-up of the electronic states", "method": {"name": "r²SCAN+rVV10, with Löwdin's projections of the states", "program": "our DFT code", "known_error": "In our tests on 61 crystals, our DFT code and VASP agreed within 0.05 eV on a centre and 1 point on a share nine times in ten, but another choice of orbitals often changes a share by 10 to 60% of itself, and typically moves a centre by 0.1 eV, or by 0.3 for an early metal's d and 0.7 for a metal's p."}, "notes": ["Our DFT code projects the states on free atoms' orbitals, made orthogonal by Löwdin's method, and our own script averages over energy, so counts and shares are approximate.", "A shell's centre is the mean energy of the middle 80% of its filled states, over all its element's atoms, and its marks are the means around their 10% and 90% points. Its count includes its share of the bonds, so a formally empty shell has one too.", "Energies are from the valence-band top, and states are counted down to −12 eV, or −17 for K 3p, Pa 6d and Se 4p. A shell may have gaps between its marks, so its centre is a mean and needn't be a level. Weight in a distant band can pull a mark far out, and the centre too.", "In reality the 5f states of Pa are much changed by spin–orbit coupling and by correlation, which are left out, so their figures are only a rough guide.", "The shares of the highest filled and the lowest empty state are means over any states that are degenerate with them. Those within 0.3 eV can differ, since a flatter band nearby can outweigh that state.", "The rest of the states lies in shells that aren't named, such as most elements' outer s, or in no orbital, as between the atoms. Most metals' empty p shells aren't projected on, so their neighbours' counts and shares take in part of that weight.", "The d shell of Pa is wide enough to take in part of the neighbours' states, so its weight in the filled states can be too high.", "These states are calculated without spin–orbit coupling, which would split Pt 5d and Se 4p, and could mix or swap the make-up of the band edges.", "The remaining notes are on the crystal's structure and ground state.", "Few compounds of Pa have been made, so a missing competing phase is likelier than usual.", "The ground state's two gaps alone don't show whether spin–orbit coupling has inverted the bands.", "With spin–orbit coupling a gap in r²SCAN+rVV10 is usually too narrow, unless the bands are inverted, so it needn't be nearer the real one than the gap without."], "caution": "The crystal's structure or ground state is in some doubt; see the notes after the results.", "values": {"filled_shells": {"K 3p": {"electrons_per_atom": 6.0, "centre_eV": -14.46, "lower_mark_eV": -14.6, "upper_mark_eV": -14.0}, "Pt 5d": {"electrons_per_atom": 8.9, "centre_eV": -3.0, "lower_mark_eV": -5.0, "upper_mark_eV": -0.8}, "Pa 6d": {"electrons_per_atom": 2.9, "centre_eV": null, "lower_mark_eV": null, "upper_mark_eV": -1.4}, "Pa 5f": {"electrons_per_atom": 1.7, "centre_eV": -1.69, "lower_mark_eV": -4.1, "upper_mark_eV": -0.5}, "Se 4p": {"electrons_per_atom": 4.4, "centre_eV": -3.54, "lower_mark_eV": -5.4, "upper_mark_eV": -1.3}}, "shares_within_0.3_eV_of_the_valence_band_top_percent": {"Pt 5d": 41, "Se 4p": 28, "Pa 5f": 22, "Pa 6d": 7, "the rest": 3}, "shares_within_0.3_eV_of_the_conduction_band_bottom_percent": {"Pa 5f": 90, "Pa 6d": 3, "Se 4p": 2, "Pt 5d": 2, "the rest": 2}, "shares_of_the_highest_filled_state_percent": {"Pa 5f": 41, "Pt 5d": 33, "Se 4p": 23, "the rest": 2}, "shares_of_the_lowest_empty_state_percent": {"Pa 5f": 98, "Se 4p": 1, "the rest": 1}}, "structure": {"cell": {"a": 4.045, "b": 14.624, "c": 10.287}, "sites": [["K", "4c", 0, 0.2474, 0.25], ["Pt", "4c", 0, 0.5284, 0.25], ["Pa", "4a", 0, 0, 0], ["Se", "4c", 0, 0.9229, 0.25], ["Se", "8f", 0, 0.368, 0.5535]], "relaxed_in": "r²SCAN+rVV10", "starting_structure": "a calculated one from the Alexandria database"}, "ground_state": {"method": "r²SCAN+rVV10", "program": "our DFT code", "energy_above_hull_meV_per_atom": 11, "magnetic_order": "none"}, "notes_on_the_results": {"notes": ["Part of Pa 6d lies far down, among the s bands, which pull its lower mark down to −12.9 eV, and can pull its centre too, which comes out at −4.55 eV, so neither is given as a value.", "The highest energy at which K 3p holds most of the states is −14.18 eV, with no empty range between that and the next filled states.", "The remaining notes are on the crystal's structure and ground state.", "In r²SCAN+rVV10, a gap as narrow as this crystal's is often half the real one, or less."]}, "run_times": {"this_property": ["Our DFT code, r²SCAN+rVV10 single point with density of states (12 atoms, 192 k-points, 1,176-point k-mesh for the density of states): 62 s on 16 vCPUs (AMD EPYC)."]}}